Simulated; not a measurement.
{"formula": "Ti3Cu3O", "space_group": "Fd-3m", "property": "optical response and colour of a metal", "method": {"name": "r²SCAN", "program": "dft", "known_error": "In our tests on 21 metals, its reflectance near 633 nm missed the measured one by 4 percentage points in the median, but by 19 to 28 in copper, TiN and AuAl₂, and in an earlier test by 38 in VN."}, "notes": ["The spectrum is that of independent particles, without local fields or spin–orbit coupling. The free electrons' damping isn't calculated, but taken as 0.1 eV. The transitions between bands are smeared by 0.1 eV, and their lifetimes, which would smooth peaks and dips, are left out.", "A reflectance is a flat surface's at normal incidence, and the colour is that of its mirror reflection in daylight. They and ε are means over polarisations. The film is free-standing and has that mean ε, and the sunlight is AM1.5G. The sphere is far smaller than the wavelength, and a value for a range is a mean over photon energy. The dip is the lowest clear local minimum from 390 to 750 nm, and its place is only rough.", "r²SCAN puts the filled d bands of Cu too high, so any transitions from them begin too low, in a true metal by some tenths of an eV. These are the figures of the magnetic order that is given, and can change much with that order. The plasma energy and colour can be far off if the moments are false.", "The lowest plasmon is taken as the first energy at which ε₁ rises through zero with an ε₂ under 2, or under 5 if that zero is sharp. The strongest peak of energy loss can lie far higher. Over 8 eV ε₁ often grazes zero, so the plasmon can be many eV wide, and another zero could have counted. Its energy hasn't been tested against measurement.", "The remaining notes are on the crystal's structure and ground state.", "r²SCAN binds monovalent Cu in oxides too weakly against divalent Cu and the metal, by about 0.1 eV for each Cu atom in our test against measurement. So it makes Cu₂O unstable against CuO and Cu, though the real one is stable."], "caution": "The crystal's structure or ground state is in some doubt; see the notes after the results.", "structure": {"origin_choice": 2, "cell": {"a": 11.166}, "sites": [["Ti", "48f", 0.439, 0.125, 0.125], ["Cu", "16c", 0, 0, 0], ["Cu", "32e", 0.2087, 0.2087, 0.2087], ["O", "16d", 0.5, 0.5, 0.5]], "relaxed_in": "r²SCAN", "starting_structure": "a measured one from the Crystallography Open Database"}, "values": {"unscreened_plasma_energy_of_free_electrons_eV": 2.67, "lowest_plasmon_eV": 9.63, "interband_onset_eV": null, "reflectance_percent": {"450 nm": 49, "550 nm": 50, "633 nm": 54, "650 nm": 55}, "permittivity_at_633_nm": {"ε1": -1.9, "ε2": 18}, "dip_in_reflectance": {"wavelength_nm": 390, "reflectance_percent": 46}, "interband_ε2": {"0.5 eV": 89, "0.75 eV": 61, "1 eV": 40, "1.25 eV": 31, "1.5 eV": 22, "2 eV": 17, "3 eV": 13, "5 eV": 8.6}, "plasmonic_quality_−ε1/ε2_at_633_nm": 0.11, "colour_CIELAB": {"L*": 77, "a*": 0, "b*": 2, "C*": 2}, "sunlight_absorbed_by_an_opaque_piece_percent": 41, "daylight_through_a_10_nm_film_percent": 26, "absorption_of_a_small_sphere_in_water_um2_per_um3": {"400 to 700 nm": 16, "700 to 1350 nm": 5.5}, "mean_interband_ε2_from_800_to_2500_nm": 45}, "ground_state": {"method": "r²SCAN", "program": "dft", "energy_above_hull_meV_per_atom": 5, "magnetic_order": "ferromagnetic"}, "notes_on_the_results": {"notes": ["The DFT code found the electrons' ground state again for the spectrum, with its own PAW datasets, at the structure that an earlier build had relaxed. Its warning of lost_moment is only that some moments ended smaller than they began. We checked that they keep the ground state's order, and roughly its sizes. The spectrum's ε₁ includes, at each photon energy, the part from the empty bands above those that are summed, and from the atoms' cores where their datasets allow that.", "The mean ε₁ first rises through zero at 2.12 eV, but with an ε₂ of 16 that is too damped to count as a plasmon. The lowest zero that is sharp, or has little loss, is the plasmon at 9.63 eV.", "The mean ε₂ of the transitions between bands is already over 1 at 0.3 eV, the lowest energy that is looked at, so no onset is given. A clear window, in which it stays under 1 just above the plasmon, is looked for only where the plasmon lies under 5 eV.", "The absorption of a small sphere of it in water has no strong, clear peak between 0.5 and 5 eV, but rises to 62 μm² per μm³ by 5 eV. The sphere's plasmon needs ε₁ near −3.5 and a small ε₂.", "The remaining notes are on the crystal's structure and ground state.", "DFT often gives a metal weak moments that the real one lacks, so this one's may not be real."]}, "run_times": {"this_property": ["r²SCAN single point with independent-particle optics (28 atoms, 432 k-points, 179 empty bands, k·p interpolation between the k-points, spin-polarised): 72 s on 16 vCPUs (Intel Xeon)."]}}